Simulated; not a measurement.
{"formula": "Cs3Cd2SnF9", "space_group": "P-3m1", "property": "Bader charges", "method": {"name": "r²SCAN, with Bader's analysis of the density", "program": "our DFT code", "known_error": "In our tests on over 100 crystals, our DFT code's and VASP's mean charges of an element differed by 0.01 e in the median, and by about 0.3 e at most, in perchlorates, where our DFT code's match a calculation with all the electrons."}, "notes": ["A Bader charge is not an oxidation state: in a salt it's usually smaller, and in an alloy it also counts how the atoms share the space.", "Our own script averages the atoms' charges, and gives any maximum of the density on a bond between two like atoms of a non-metal or metalloid to those atoms.", "The values leave out spin–orbit coupling.", "The remaining notes are on the crystal's structure and ground state.", "The gap of a halide in r²SCAN is typically 25 to 35% too narrow, by our tests."], "structure": {"cell": {"a": 6.445, "c": 7.91}, "sites": [["Cs", "1a", 0, 0, 0], ["Cs", "2d", "1/3", "2/3", 0.3297], ["Cd", "2d", "1/3", "2/3", 0.8412], ["Sn", "1b", 0, 0, 0.5], ["F", "3e", 0.5, 0, 0], ["F", "6i", 0.1716, 0.8284, 0.6749]], "relaxed_in": "r²SCAN", "starting_structure": "a calculated one from the Alexandria database"}, "values": {"mean_charges_e": {"Cs": 0.91, "Cd": 1.48, "Sn": 1.66, "F": -0.82}, "mean_basin_volumes_Å3": {"Cs": 33.0, "Cd": 14.1, "Sn": 18.2, "F": 15.4}}, "ground_state": {"method": "r²SCAN", "program": "our DFT code", "energy_above_hull_meV_per_atom": 44, "magnetic_order": "none"}, "run_times": {"this_property": ["Our DFT code, r²SCAN single point with Bader charges (15 atoms, 144 k-points): 22 s on 4 vCPUs (Intel Xeon)."]}}